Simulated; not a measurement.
{"formula": "La2O2(O2)", "space_group": "C2/m", "property": "quasiparticle band gap", "method": {"name": "G₀W₀ from r²SCAN with the DFT code's correction for the incomplete basis and the self-energy's off-diagonal terms, without phonons or spin–orbit coupling, but for the values that name the coupling", "program": "The DFT code, with the basis correction and the off-diagonal terms from", "known_error": "In our tests on 3 compounds of La or Th, G₀W₀ from r²SCAN with the basis correction and the off-diagonal terms missed 3 measured band gaps by 0.4 eV on average (by 7% in the median) and by 0.6 at worst, and was always too wide. Spin–orbit coupling was included in those tests."}, "notes": ["For the gap with spin–orbit coupling, each band edge is moved as the coupling moves it in r²SCAN.", "Excitons absorb light below this gap: by some tens of meV in a covalent semiconductor, by up to several tenths of an eV in an oxide, and by 1 to 4 eV where molecular ions or separate groups, such as NO₂⁻ or VO₄³⁻, hold them.", "Coordinates of k are in the reciprocal axes of the conventional cell."], "values": {"band_gap_eV": 5.77, "gap_type": "indirect, but nearly direct", "valence_top_at": "near k = (0.67, 0, −0.58)", "conduction_bottom_at": "near k = (0, 0.62, 0.5)", "least_direct_gap_eV": 5.87, "least_direct_gap_at": "near k = (0, 0.62, 0.5)", "numerical_error_eV": 0.28, "quasiparticle_weight_at_valence_top": 0.77, "quasiparticle_weight_at_conduction_bottom": 0.82, "gap_between_the_same_states_in_r²SCAN_eV": 4.04, "gap_between_the_same_states_with_bare_exchange_eV": 14.5, "band_gap_with_spin_orbit_eV": 5.77, "valence_top_with_spin_orbit_at": "near k = (0.69, 0, 0.39)", "least_direct_gap_with_spin_orbit_eV": 5.88}, "structure": {"cell": {"a": 6.811, "b": 4.126, "c": 6.684, "beta": 97.84}, "sites": [["La", "4i", 0.2009, 0, 0.2312], ["O", "4i", 0.1533, 0, 0.8614], ["O", "4i", 0.4271, 0, 0.5728]], "relaxed_in": "r²SCAN", "starting_structure": "a calculated one from the Open Quantum Materials Database"}, "ground_state": {"method": "r²SCAN", "program": "dft", "energy_above_hull_meV_per_atom": 0, "band_gap_eV": 3.96, "magnetic_order": "none"}, "notes_on_the_results": {"notes": ["In r²SCAN the conduction-band bottom lies elsewhere, at a point near k = (0.15, 0, −0.35). G₀W₀ puts the band there 0.29 eV above its own bottom.", "On 72 k-points, with the screening and the empty bands cut off at 100 eV, G₀W₀'s gap is an unconverged 5.55 eV between the two states that form the edges with the basis correction, but before the bands mix. Extrapolating the mesh, from 32 and 72 points, changes that by 0.00 eV. The DFT code's own correction for the incomplete basis, taken from two further runs on that finer mesh, one without it and one with it and with the program's own choice of bands and screening cutoff, changes it by +0.39 eV. The self-energy's off-diagonal terms, which let the bands mix, are from one more run on that mesh, with more bands, and change the gap by −0.17 eV. An edge lies between the mesh's points, where the correction is interpolated. The numerical error is about ±0.28 eV, mostly from the basis. The basis's share of that error isn't measured for this crystal, but is taken as 40% of the correction, and at least 0.25 eV. That of the mixing is taken as 1% of the gap.", "r²SCAN can mix the empty f levels of La with the d levels, which the off-diagonal terms can undo.", "The weights Z, the gaps between the same states and any remark on the bands' order are for the states before they mix.", "The compact f levels of La converge very slowly with the basis in GW, so where they form a band edge, the gap rests on the DFT code's correction for that basis, and may be off by a few tenths of an eV.", "Spin–orbit coupling changes r²SCAN's gap by under 0.02 eV.", "The quasiparticle equation is linearised, but for the off-diagonal terms' effect, which is the difference between its roots with and without them. The weights Z are from the runs without the basis correction.", "The DFT code gives the quasiparticle levels and their correction for the basis, and our own scripts extrapolate them in k-points and interpolate them onto a denser mesh of k-points."]}, "run_times": {"this_property": ["G₀W₀@r²SCAN quasiparticle energies with their ground state, 2 runs (6 atoms, 234 bands, 100 eV screening cutoff): 16 s (32 k-points) and 44 s (72 k-points) on 4 vCPUs (AMD EPYC).", "r²SCAN single point with band energies, 2 runs (6 atoms, 108 k-points): 7 s (bands at 27 k-points) and 7 s (bands at 4 k-points) on 4 vCPUs (AMD EPYC).", "G₀W₀@r²SCAN quasiparticle energies without the basis correction, with their ground state (6 atoms, 72 k-points, 234 bands, 100 eV screening cutoff): 57 s on 4 vCPUs (Intel Xeon).", "G₀W₀@r²SCAN quasiparticle energies with the basis correction, with their ground state (6 atoms, 72 k-points, 183 bands, 100 eV screening cutoff): 64 s on 4 vCPUs (Intel Xeon).", "G₀W₀@r²SCAN quasiparticle energies with the basis correction and off-diagonal terms, with their ground state (6 atoms, 72 k-points, 227 bands, 100 eV screening cutoff): 3.1 min on 4 vCPUs (Intel Xeon).", "r²SCAN+SOC single point with band energies (6 atoms, 108 k-points, with a search for the band edges over many further k-points): 12 s on 16 vCPUs (AMD EPYC).", "Together these used 28 vCPU-minutes."]}}